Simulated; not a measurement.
{"formula": "V4RuRh4", "space_group": "I4/mmm", "property": "Bader charges", "method": {"name": "r²SCAN, with Bader's analysis of the density", "program": "our DFT code", "known_error": "In our tests on over 100 crystals, our DFT code's and VASP's mean charges of an element differed by 0.01 e in the median, and by about 0.3 e at most, in perchlorates, where our DFT code's match a calculation with all the electrons."}, "notes": ["A Bader charge is not an oxidation state: in a salt it's usually smaller, and in an alloy it also counts how the atoms share the space.", "Our own script averages the atoms' charges, and gives any maximum of the density on a bond between two like atoms of a non-metal or metalloid to those atoms.", "Electrons between the atoms, as in an electride, count as an atom's unless the density has a maximum there."], "caution": "The crystal's structure or ground state is in some doubt; see the notes after the results.", "structure": {"cell": {"a": 7.947, "c": 3.88}, "sites": [["V", "8i", 0.318, 0, 0], ["Ru", "2a", 0, 0, 0], ["Rh", "8h", 0.3316, 0.3316, 0]], "relaxed_in": "r²SCAN", "starting_structure": "a calculated one from the Alexandria database"}, "values": {"mean_charges_e": {"V": 0.91, "Ru": -0.4, "Rh": -0.81}, "mean_basin_volumes_Å3": {"V": 10.8, "Ru": 14.8, "Rh": 16.1}}, "ground_state": {"method": "r²SCAN", "program": "our DFT code", "energy_above_hull_meV_per_atom": 89, "magnetic_order": "antiferromagnetic", "kind_of_order_is_decided_in_this_method": false}, "notes_on_the_results": {"notes": ["The remaining notes are on the crystal's structure and ground state.", "The magnetic order is undecided, since the lowest states are too close to rank with confidence. DFT often gives a metal weak moments that the real one lacks, so this one's may not be real.", "In its magnetic order, a distortion strains the crystal by up to 0.5%, which is averaged out in the structure that is given."]}, "run_times": {"this_property": ["Our DFT code, r²SCAN single point with Bader charges (18 atoms, 648 k-points, spin-polarised): 3.0 min on 16 vCPUs (Intel Xeon)."]}}